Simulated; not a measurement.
{"formula": "WMoCo6", "space_group": "Pmm2", "property": "plasma frequency and Fermi velocity", "method": {"name": "r²SCAN", "program": "The DFT code and BoltzTraP2 26.3.1", "known_error": "In our tests on 28 metals, its plasma frequencies missed the measured ones by 13% in the median and were mostly too high, most of all in the magnets Fe and FeSn, at 1.7 and 2.6 times the measured."}, "notes": ["BoltzTraP2 interpolated the bands from 3432 irreducible k-points. The sums over the Fermi surface are at 300 K, without spin–orbit coupling. The plasma frequency is Drude's, unscreened. All electrons are taken to have one mean free path λ, which isn't calculated. Correlations that make electrons heavier are left out.", "These are the figures of the magnetic order that is given, and can change much with that order.", "The remaining notes are on the crystal's structure and ground state.", "r²SCAN puts the magnetic metals Cr, Fe and Co too low in energy beside many of their compounds, so one that has been made can seem unstable, most of all where that element is among its competing phases.", "r²SCAN can give a metal moments that are too large, or that the real one lacks, and can choose the wrong order."], "structure": {"cell": {"a": 4.131, "b": 5.12, "c": 4.397}, "sites": [["W", "1a", 0, 0, 0], ["Mo", "1d", 0.5, 0.5, 0.3191], ["Co", "1b", 0, 0.5, 0.9775], ["Co", "1c", 0.5, 0, 0.343], ["Co", "2g", 0, 0.2533, 0.4959], ["Co", "2h", 0.5, 0.247, 0.8235]], "relaxed_in": "r²SCAN", "starting_structure": "a calculated one from the Open Quantum Materials Database"}, "values": {"plasma_frequency_eV": 2.68, "rms_fermi_velocity_1e5_m_per_s": 2.05, "resistivity_times_mean_free_path_1e-16_ohm_m2": 16.1, "lowest_plasma_frequency_eV": 2.41, "highest_plasma_frequency_eV": 3.01, "resistivity_times_mean_free_path_along_best_axis_1e-16_ohm_m2": 13.1, "resistivity_times_mean_free_path_along_worst_axis_1e-16_ohm_m2": 20.6}, "ground_state": {"method": "r²SCAN", "program": "dft", "energy_above_hull_meV_per_atom": 113, "magnetic_order": "antiferromagnetic"}, "notes_on_the_results": {"notes": ["The plasma frequency is 3.01 eV along b, 2.58 along a and 2.41 along c, with a root mean square of 2.68. On their own k-mesh, these sums have 0.76 states per eV and atom at the Fermi level.", "The resistivity times λ is 13.1 × 10⁻¹⁶ Ω m² along b, 16.4 along a and 20.6 along c, with a harmonic mean of 16.1."]}, "run_times": {"this_property": ["r²SCAN single point with band energies, 23 runs (16 atoms, 448 k-points, spin-polarised): from 52 s (bands at 80 k-points) to 5.2 min (bands at 238 k-points) on 16 vCPUs, summing to 50 min.", "BoltzTraP2, band interpolation and Boltzmann transport, 4 runs (16 atoms, 22 bands): from 7 s (476 irreducible k-points) to 15 s (1,296 irreducible k-points) on 4 vCPUs, summing to 39 s.", "BoltzTraP2, band interpolation and Boltzmann transport (16 atoms, 22 bands, 3,432 irreducible k-points): 47 s on 32 vCPUs (AMD EPYC).", "Together these used 14 vCPU-hours."]}}